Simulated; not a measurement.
{"formula": "Cu2MgSnSe4", "space_group": "I-42m", "property": "second-order optical susceptibility", "method": {"name": "r²SCAN perturbation theory to third order, for the electrons at low frequency with the ions held", "program": "The DFT code, with our own scripts for the figures over directions", "known_error": "The error of these figures isn't known, since our tests against measurement counted no such run."}, "notes": ["The response has local fields but no excitons, and keeps r²SCAN's own gap, which is about 0.2 eV on its k-mesh, though a mesh can miss the band edges.", "Copper's filled 3d levels lie too high in r²SCAN, which often makes the gap far too narrow, so the electrons' response may be several times too large.", "A direction in square brackets is a lattice vector's.", "The values leave out spin–orbit coupling.", "The remaining notes are on the crystal's structure and ground state.", "r²SCAN puts Cu's and Ag's filled d levels too high, so such a compound's gap is typically 0.6 to 1.1 eV too narrow, and can close."], "caution": "Some of these results are doubtful; see the notes after them.", "structure": {"cell": {"a": 5.799, "c": 11.425}, "sites": [["Cu", "4d", 0, 0.5, 0.25], ["Mg", "2a", 0, 0, 0], ["Sn", "2b", 0, 0, 0.5], ["Se", "8i", 0.2505, 0.2505, 0.1373]], "relaxed_in": "r²SCAN", "starting_structure": "a calculated one from the Open Quantum Materials Database"}, "values": {"powder_d_pm_per_V": null, "largest_d_with_pump_and_harmonic_polarised_alike_pm_per_V": null}, "ground_state": {"method": "r²SCAN", "program": "dft", "energy_above_hull_meV_per_atom": 20, "magnetic_order": "none"}, "notes_on_the_results": {"notes": ["This run failed a check, so its figures are only in these notes, as calculated, and aren't given as values. In r²SCAN the gap is only 0.22 eV, under our limit of 0.3 eV, below which a response of third order may be far off. In r²SCAN the least direct gap is only 0.22 eV, under our limit of 0.7 eV, below which a response of third order depends strongly on the gap, and may not be converged.", "d = χ⁽²⁾/2 in pm/V, with x, y and z along a, b and c: d₁₄ = +333, and symmetry gives the rest.", "Kurtz and Perry's root mean square over orientations, as for a powder, is 281 pm/V. With the pump and its harmonic polarised alike, d reaches 385 pm/V, along [221].", "The electrons' refractive index at low frequency is 3.212 for light polarised across c and 3.442 along it. Miller's ratio, the powder's d over the cube of the mean susceptibility of 9.83, is 0.296 pm/V. The run bounds its own numerical error at 0.45 pm/V in an entry of d."]}, "run_times": {"this_property": ["r²SCAN DFPT Raman tensors and χ⁽²⁾ with their ground state (8 atoms, 4×4×4 k-mesh, 8×8×8 k-mesh for the density and further k-points of its own for the field's response): 9.6 min on 16 vCPUs (AMD EPYC)."]}}